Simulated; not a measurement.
{"formula": "FePd4Ag", "space_group": "Pmmm", "property": "Bader charges", "method": {"name": "r²SCAN, with Bader's analysis of the density", "program": "our DFT code", "known_error": "In our tests on over 100 crystals, our DFT code's and VASP's mean charges of an element differed by 0.01 e in the median, and by about 0.3 e at most, in perchlorates, where our DFT code's match a calculation with all the electrons."}, "notes": ["Sites are numbered by element in the order of the structure's list, and are given only where an element's atoms differ by 0.05 e or more.", "A Bader charge is not an oxidation state: in a salt it's usually smaller, and in an alloy it also counts how the atoms share the space.", "Our own script averages the atoms' charges, and gives any maximum of the density on a bond between two like atoms of a non-metal or metalloid to those atoms.", "Electrons between the atoms, as in an electride, count as an atom's unless the density has a maximum there.", "The remaining notes are on the crystal's structure and ground state.", "r²SCAN puts the magnetic metals Cr, Fe and Co too low in energy beside many of their compounds, so one that has been made can seem unstable, most of all where that element is among its competing phases.", "r²SCAN can give a metal moments that are too large, or that the real one lacks, and can choose the wrong order."], "values": {"mean_charges_e": {"Fe": 0.77, "Pd": -0.22, "Ag": 0.12}, "charges_of_unlike_sites_e": {"Pd1": -0.16, "Pd2": -0.29}, "mean_basin_volumes_Å3": {"Fe": 11.0, "Pd": 15.9, "Ag": 15.2}}, "structure": {"cell": {"a": 2.794, "b": 3.81, "c": 8.423}, "sites": [["Fe", "1a", 0, 0, 0], ["Pd", "2q", 0, 0, 0.3236], ["Pd", "2t", 0.5, 0.5, 0.1566], ["Ag", "1h", 0.5, 0.5, 0.5]], "relaxed_in": "r²SCAN", "starting_structure": "a calculated one from the Alexandria database"}, "ground_state": {"method": "r²SCAN", "program": "our DFT code", "energy_above_hull_meV_per_atom": 43, "magnetic_order": "ferromagnetic"}, "run_times": {"this_property": ["Our DFT code, r²SCAN single point with Bader charges (6 atoms, 936 k-points, spin-polarised): 95 s on 4 vCPUs (AMD EPYC)."]}}